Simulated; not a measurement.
{"title": "The residual resistivity of NiSi2 (fluorite) with C between the sites, 12.1 for each 100 of all its sites", "composition, at.%": {"Ni": 29.7, "Si": 59.5, "C": 10.8}, "the perfect crystal": "NiSi2 (fluorite), Fm-3m (225)", "series": ["The residual resistivity of NiSi2 (fluorite) with C between the sites", "The residual resistivity of NiSi2 (fluorite) with defects, about 12 for each 100 of all the crystal's sites", "The residual resistivity of conductors with C between the sites, about 12 for each 100 of all the crystal's sites"], "method": "The Kubo–Greenwood formula, summed by our own script on the levels and velocities of plane-wave PAW DFT in VASP 6.6.1, in r²SCAN, PBEsol and LDA, all on structures that PBEsol relaxed at 520 eV on 2×2×2 k-points. Each method has one self-consistent run on each cell, on 8 other inequivalent k-points, at 400 eV, with a Gaussian smearing of 0.1 eV and the PBE PAW datasets C, Si and Ni. These cells have no spin, since PBEsol, begun with parallel moments, had kept none over 0.15 μB by the end of its relaxation, though its iterations can lose weak ones. A periodic cell conducts perfectly by itself, so each one's conductivity, as a mean over directions, was summed with an added scattering rate η of 0.1 to 0.5 eV (a Lorentzian's half width), and fitted to 1/(ρ + aη) + cη. The result is the cells' mean ρ, and the extrapolation is our own. The atoms are at rest, so it leaves out phonons, as well as grain boundaries, surfaces, spin–orbit coupling and localisation beyond the cell.", "structures found by": "Three supercells of different shapes each had 69 Ni and 138 Si sites. In each, 25 C atoms were put at random, but at least 2.45 Å apart, on images of one place. That place is the lowest that the learned potential PET-MAD found for a lone one, by relaxing it from 5 holes and points between neighbours. Each cell was shaken and relaxed on PET-MAD, and PBEsol then relaxed its atoms and its cell. The disorder is frozen in, and wasn't annealed. We didn't calculate whether the crystal would hold so much, or would hold it in this form, so a real film may instead have other defects, clusters or a second phase.", "our tests": "We compared about 680 of our results with about 3 defects for each 100 sites, in PBEsol, with the dilute limit by another method and program, which they needn't match exactly. In hosts with ample carriers, about 530 defects with no spin gave a median of 0.99 times that limit, with four fifths between 0.78 and 1.22 times, and all between 0.3 and 2.5. Another 70 weak scatterers, whose limit is under 5 µΩ·cm, gave 0.8 to 2.3 times, and 34 that were run with spin 0.2 to 1.9. In semimetals and other hosts with few carriers, 46 gave 0.1 to 3.3 times. That leaves out the cases that we call unresolved and ten whose guests lay in another place, and no larger amount was compared. The functionals share these errors, so their spread is no bound on them.", "lab check": "This method narrowly passed its lab check on crystals. r²SCAN (or PBEsol, for three with moments) was off by a factor of 1.32 on average, where our limit for passing is 1.35, against the measured residual resistivities of 21 crystals with 2 to 26% of vacancies or solutes. It gave 0.6 to 1.3 times the measured value, but 3.5 times for one nitride whose perfect crystal is unstable. It put in the right order all ten pairs that differ only in amount, and whose measured values differ by over 20%. None had interstitials or exchanged atoms, and none was of NiAl, TiN, Ru, Mo, Rh or Ir.", "doubts": ["Some of these results are doubtful; see the notes after them."], "results": {"r²SCAN": {"the residual resistivity, in µΩ·cm": 261, "the same from each cell alone, µΩ·cm": [257, 286, 241], "the same from η of 0.2 to 0.6 eV, µΩ·cm": 256, "the same for the perfect crystal, which should give zero, µΩ·cm": 1.5, "states at the Fermi level, per eV and atom": 0.23, "the perfect crystal's states there": 0.26}, "PBEsol": {"the residual resistivity, in µΩ·cm": 230, "the same from each cell alone, µΩ·cm": [226, 249, 215], "the same from η of 0.2 to 0.6 eV, µΩ·cm": 225, "the same for the perfect crystal, which should give zero, µΩ·cm": 0.9, "states at the Fermi level, per eV and atom": 0.26, "the perfect crystal's states there": 0.3}, "LDA": {"the residual resistivity, in µΩ·cm": 225, "the same from each cell alone, µΩ·cm": [222, 243, 210], "the same from η of 0.2 to 0.6 eV, µΩ·cm": 220, "the same for the perfect crystal, which should give zero, µΩ·cm": 0.8, "states at the Fermi level, per eV and atom": 0.26, "the perfect crystal's states there": 0.31}}, "the methods' range, as % of their mean": 15, "the resistivity over the number of defects for each 100 of all the sites, µΩ·cm": {"r²SCAN": 22, "PBEsol": 19, "LDA": 19}, "each element's rough share of the states at the Fermi level within the atoms' spheres, in r²SCAN, %": {"Ni": 64, "Si": 29, "C": 6}, "the relaxed cells, in PBEsol": {"density, g/cm³": 4.62, "the perfect crystal's density, g/cm³": 4.87, "swelling over the perfect crystal with as many sites, % by volume (unsure by 0.5 points or more)": 9.4, "a guest's mean number of host atoms within 1.25 times its distance from the second nearest": {"Si": 3.2, "Ni": 1.2}, "the largest principal strain of any cell against the perfect crystal, at equal volumes, % (unsure by up to 2 points)": 4.8, "rms move of the atoms from their sites, Å": 0.54, "shortest and typical distance from an atom of the first element to the nearest of the second, Å": {"C–C": [2.86, 3.13], "C–Ni": [1.87, 1.97], "C–Si": [1.8, 1.85], "Ni–Ni": [2.51, 3.46], "Ni–Si": [2.16, 2.26], "Si–Si": [2.29, 2.51]}}, "the first cell": {"vectors, Å": [[5.657, -8.674, 8.569], [-11.046, -8.242, -2.602], [8.316, -8.155, -10.791]], "atoms, Å": [["C", 3.11, -6.24, 4.39], ["C", 0.73, -13.46, -9.08], ["C", 7.9, -17.77, -2.88], ["C", 6.24, -15.59, -1.66], ["C", 5.86, -11.31, 1.36], ["C", 1.44, -8.78, -2.06], ["C", -4.31, -10.87, -0.2], ["C", 3.38, -19.34, -6.52], ["C", -0.68, -16.93, -0.33], ["C", 8.01, -12.64, 0.04], ["C", -5.99, -6.77, -0.33], ["C", -5.99, -10.36, -3.98], ["C", -3.55, -18.02, 3.39], ["C", 3.04, -12.73, 5.82], ["C", 3.18, -12.22, -7.36], ["C", 8.66, -13.21, -5.89], ["C", 1.68, -8.96, -8.36], ["C", 0.02, -7.73, 1.45], ["C", 1.86, -13.69, 1.07], ["C", 0.37, -16.34, -4.38], ["C", 3.43, -6.42, -2.07], ["C", -5.02, -14.72, 2.78], ["C", 5.38, -9.92, -5.52], ["C", 3.43, -10.79, -1.55], ["C", 2.27, -9.33, 6.22], ["Si", 1.43, -15.21, -9.5], ["Si", 4.43, -12.97, -6.22], ["Si", 4.23, -12.62, -8.88], ["Si", 6.83, -9.43, -6.7], ["Si", 6.83, -9.48, -9.42], ["Si", -1.27, -15.29, -9.07], ["Si", 1.95, -18.19, -6.95], ["Si", 4.21, -15.71, -3.61], ["Si", 4.33, -15.47, -6.59], ["Si", 6.78, -13.19, -3.49], ["Si", 7.03, -12.48, -6.51], ["Si", -1.62, -17.97, -6.54], ["Si", -1.45, -17.92, -9.12], ["Si", 1.27, -15.9, -6.01], ["Si", 4.24, -18.38, -3.66], ["Si", 7.49, -15.85, -0.33], ["Si", 6.94, -16.05, -3.32], ["Si", 9.64, -12.16, -0.6], ["Si", 9.23, -12.38, -4.25], ["Si", 1.53, -18.5, -3.3], ["Si", 7.15, -18.52, -1.36], ["Si", 4.34, -6.75, -6.41], ["Si", 9.9, -15.22, -0.56], ["Si", -3.88, -12.51, -8.99], ["Si", 1.97, -21.01, -3.0], ["Si", 4.44, -18.47, -0.76], ["Si", -0.93, -12.61, -9.35], ["Si", 1.49, -9.56, -6.49], ["Si", -1.37, -15.45, -6.46], ["Si", 1.64, -13.02, -3.83], ["Si", 1.72, -12.94, -6.43], ["Si", 4.21, -9.36, -4.04], ["Si", 4.08, -9.23, -6.69], ["Si", -3.97, -15.15, -6.39], ["Si", -4.08, -15.08, -9.1], ["Si", -0.84, -12.59, -6.37], ["Si", 1.68, -15.57, -3.34], ["Si", 3.34, -12.64, -1.64], ["Si", 4.26, -13.15, -3.81], ["Si", 6.87, -9.87, -1.34], ["Si", 6.71, -9.56, -4.12], ["Si", -1.14, -15.47, -3.68], ["Si", 1.92, -18.58, -0.64], ["Si", 4.13, -15.52, 1.88], ["Si", 4.57, -15.92, -0.86], ["Si", 7.25, -12.54, 1.77], ["Si", 6.74, -12.35, -1.24], ["Si", -1.3, -18.39, -1.31], ["Si", -1.63, -18.28, -4.16], ["Si", 1.8, -15.56, -0.8], ["Si", 6.72, -15.4, 2.09], ["Si", -6.84, -12.1, -6.57], ["Si", 10.01, -12.87, 2.17], ["Si", -3.9, -10.03, -6.67], ["Si", -3.6, -12.64, -6.46], ["Si", -0.91, -9.84, -4.09], ["Si", -1.5, -9.58, -6.33], ["Si", 1.24, -6.43, -4.04], ["Si", -0.94, -12.55, -3.78], ["Si", 1.94, -9.97, -0.78], ["Si", 1.6, -9.43, -3.8], ["Si", 4.58, -7.01, -0.81], ["Si", 4.14, -6.8, -3.75], ["Si", -3.73, -12.58, -3.8], ["Si", -1.34, -15.4, -1.13], ["Si", 1.26, -12.23, 2.02], ["Si", 1.29, -12.99, -0.58], ["Si", 4.52, -9.99, 1.7], ["Si", 4.53, -9.45, -1.02], ["Si", -3.88, -15.24, -1.14], ["Si", -3.92, -15.21, -3.78], ["Si", -1.16, -12.4, -1.14], ["Si", 1.09, -15.13, 1.95], ["Si", 4.33, -12.38, 4.46], ["Si", 4.33, -12.57, 1.8], ["Si", -3.82, -17.97, 1.55], ["Si", 7.18, -9.9, 1.56], ["Si", -1.3, -14.73, 2.02], ["Si", 6.97, -12.52, 4.38], ["Si", -7.63, -9.55, -4.12], ["Si", -1.15, -17.7, 1.31], ["Si", -4.56, -7.03, -3.99], ["Si", -4.08, -9.75, -4.08], ["Si", -1.5, -6.67, -1.43], ["Si", -1.78, -6.82, -4.07], ["Si", 0.96, -3.86, -1.37], ["Si", -3.71, -12.38, -1.1], ["Si", -0.95, -9.26, 1.01], ["Si", -1.23, -9.49, -1.4], ["Si", 1.56, -6.9, 0.86], ["Si", 1.73, -7.01, -1.55], ["Si", -7.08, -12.52, -1.37], ["Si", -6.71, -12.12, -3.76], ["Si", -3.85, -9.65, -1.52], ["Si", -1.25, -12.23, 1.59], ["Si", 1.51, -9.84, 4.59], ["Si", 1.67, -9.64, 1.73], ["Si", 4.54, -7.38, 4.62], ["Si", 4.43, -6.78, 1.7], ["Si", -4.69, -13.09, 1.53], ["Si", -1.34, -15.65, 4.62], ["Si", 1.45, -12.47, 6.96], ["Si", 1.69, -12.34, 4.48], ["Si", 4.09, -9.31, 6.65], ["Si", 4.51, -9.72, 4.16], ["Si", -4.5, -15.05, 4.64], ["Si", -3.71, -15.36, 1.5], ["Si", -1.89, -13.07, 4.54], ["Si", 0.96, -1.32, -0.99], ["Si", -7.24, -7.48, -1.46], ["Si", -7.08, -9.99, -1.1], ["Si", 4.37, -15.07, -9.29], ["Si", -4.51, -7.3, -1.31], ["Si", 6.75, -12.31, -9.06], ["Si", -1.52, -3.32, -1.37], ["Si", -9.91, -9.69, -1.07], ["Si", -3.87, -9.74, 1.2], ["Si", 6.96, -15.52, -6.21], ["Si", -1.45, -6.63, 1.17], ["Si", 9.79, -12.11, -6.94], ["Si", 1.1, -4.23, 1.32], ["Si", 1.35, -17.95, -9.28], ["Si", -3.56, -12.05, 3.24], ["Si", 6.72, -18.66, -4.05], ["Si", -1.15, -9.93, 4.4], ["Si", 10.01, -14.31, -3.0], ["Si", 1.23, -6.71, 4.26], ["Si", 0.7, -20.38, -5.72], ["Si", -7.22, -12.73, 2.01], ["Si", 4.54, -17.84, -6.87], ["Si", 7.08, -21.23, -3.63], ["Si", 4.39, -9.15, -9.42], ["Si", 9.67, -18.34, -3.24], ["Si", 1.56, -23.54, -3.25], ["Si", 12.41, -14.72, -3.16], ["Si", 4.33, -21.21, -3.49], ["Si", -1.46, -15.26, -11.88], ["Si", 1.83, -12.18, -9.76], ["Ni", -0.15, -16.69, -10.53], ["Ni", 3.41, -13.35, -10.87], ["Ni", 5.29, -11.08, -10.37], ["Ni", -0.08, -19.22, -7.69], ["Ni", 2.98, -16.56, -8.27], ["Ni", 5.84, -14.04, -7.68], ["Ni", 8.08, -10.85, -7.91], ["Ni", 2.88, -19.84, -4.72], ["Ni", 5.54, -16.91, -4.99], ["Ni", 8.28, -14.61, -4.45], ["Ni", 5.58, -19.72, -2.32], ["Ni", 9.1, -16.25, -2.41], ["Ni", 0.16, -21.79, -3.94], ["Ni", -2.54, -13.88, -10.36], ["Ni", -2.84, -16.54, -7.87], ["Ni", 0.3, -14.41, -7.45], ["Ni", 2.98, -10.49, -8.21], ["Ni", 5.62, -7.97, -7.95], ["Ni", 0.43, -18.1, -5.26], ["Ni", 2.91, -14.53, -5.09], ["Ni", 5.65, -11.7, -4.81], ["Ni", 0.39, -19.93, -1.8], ["Ni", 3.0, -17.08, -2.16], ["Ni", 5.2, -13.93, -1.92], ["Ni", 7.78, -11.17, -3.03], ["Ni", 5.5, -17.08, 0.94], ["Ni", 8.45, -14.33, 1.01], ["Ni", -5.37, -13.77, -7.57], ["Ni", -2.19, -11.34, -7.8], ["Ni", -2.34, -14.0, -5.02], ["Ni", 0.79, -11.3, -5.01], ["Ni", 2.7, -7.93, -5.22], ["Ni", -2.73, -16.88, -2.64], ["Ni", 0.19, -14.07, -2.26], ["Ni", 3.04, -11.23, -3.47], ["Ni", 5.7, -8.26, -2.56], ["Ni", 0.97, -17.01, 0.71], ["Ni", 3.53, -14.09, 0.15], ["Ni", 4.84, -11.6, -0.26], ["Ni", 5.32, -14.01, 3.29], ["Ni", 8.57, -11.24, 3.1], ["Ni", -5.03, -11.44, -5.32], ["Ni", -3.27, -8.05, -5.59], ["Ni", -5.19, -13.68, -2.37], ["Ni", -2.39, -11.01, -2.75], ["Ni", -0.2, -7.97, -2.81], ["Ni", 2.58, -4.8, -2.61], ["Ni", -2.49, -13.85, 0.21], ["Ni", 0.24, -11.03, 0.19], ["Ni", 3.3, -8.45, 0.59], ["Ni", -2.36, -16.55, 2.84], ["Ni", 0.08, -13.69, 3.64], ["Ni", 2.96, -11.04, 3.08], ["Ni", 5.86, -8.35, 2.81], ["Ni", 5.71, -10.92, 5.64], ["Ni", -8.67, -10.98, -2.49], ["Ni", -5.72, -8.81, -2.67], ["Ni", -3.34, -5.83, -2.55], ["Ni", -6.02, -11.56, 0.39], ["Ni", -2.76, -8.13, -0.11], ["Ni", -0.55, -5.0, -0.14], ["Ni", 2.57, -21.26, -6.81], ["Ni", -2.19, -10.4, 2.51], ["Ni", 0.23, -8.52, 3.24], ["Ni", 2.56, -5.57, 2.49], ["Ni", -2.78, -14.52, 6.06], ["Ni", -0.25, -11.78, 5.48], ["Ni", 10.88, -15.52, -4.71], ["Ni", 13.62, -16.59, -2.3]]}, "notes_on_the_results": {"doubts": ["In the relaxation up to 23% of a cell's atoms on sites moved by over 0.6 Å, so the lattice has partly rebuilt itself, and the name says only how it began.", "A cell changed its shape by 5%, which a film's surroundings might not allow."]}, "run_times": ["relaxations with the learned potential PET-MAD, and not DFT, 5 runs (55 to 232 atoms): 48 to 251 s each on 4 vCPUs (AMD EPYC, Intel Xeon).", "PBEsol test for moments, in VASP, 4 runs (207 to 232 atoms): 1,492 to 2,089 s each on 32 vCPUs (AMD EPYC, Intel Xeon).", "PBEsol relaxation, in VASP, 10 runs (207 to 232 atoms): 617 to 9,423 s each on 32 vCPUs (AMD EPYC, Intel Xeon).", "r²SCAN single point with optical matrix elements, in VASP, 6 runs (207 to 232 atoms): 1,464 to 4,407 s each on 32 vCPUs (AMD EPYC, Intel Xeon).", "PBEsol single point with optical matrix elements, in VASP, 6 runs (207 to 232 atoms): 966 to 2,561 s each on 32 vCPUs (AMD EPYC, Intel Xeon).", "LDA single point with optical matrix elements, in VASP, 6 runs (207 to 232 atoms): 966 to 3,932 s each on 32 vCPUs (AMD EPYC, Intel Xeon)."]}